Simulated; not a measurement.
{"formula": "La2MnO2Se2", "space_group": "Cmc2_1", "property": "altermagnetism and spin splitting", "method": {"name": "r²SCAN", "program": "dft", "known_error": "Its classing of a given order agreed with a second analysis for all 137 antiferromagnets in our tests, and r²SCAN overstated the largest splitting by 40% in the one metal that we set against photoemission (Yang et al., arXiv:2405.12575)."}, "notes": ["These values belong to the calculated collinear order, which may well not be the real one, and another order would have others.", "The remaining notes are on the crystal's structure and ground state.", "r²SCAN can choose the wrong magnetic order, or give one to a crystal that really has none."], "caution": "Some of these results are doubtful; see the notes after them.", "structure": {"cell": {"a": 4.017, "b": 16.494, "c": 17.57}, "sites": [["La", "4a", 0, 0.0742, 0], ["La", "4a", 0, 0.0768, 0.3275], ["La", "4a", 0, 0.2258, 0.8224], ["La", "4a", 0, 0.2334, 0.5036], ["Mn", "4a", 0, 0.3645, 0.6644], ["Mn", "4a", 0, 0.4132, 0.136], ["O", "4a", 0, 0.2083, 0.9587], ["O", "4a", 0, 0.2115, 0.3682], ["O", "4a", 0, 0.3684, 0.776], ["O", "4a", 0, 0.3709, 0.553], ["Se", "4a", 0, 0.003, 0.1656], ["Se", "4a", 0, 0.2634, 0.1645], ["Se", "4a", 0, 0.4177, 0.9885], ["Se", "4a", 0, 0.4242, 0.3515]], "relaxed_in": "r²SCAN", "starting_structure": "a calculated one from the Materials Project"}, "values": {"is_altermagnet": true, "largest_spin_moment_within_a_sphere_μB": 4.23, "wave_type": "d", "mean_splitting_in_the_top_1_eV_of_filled_states_eV": 0.006, "mean_splitting_in_the_bottom_1_eV_of_empty_states_eV": 0.004, "largest_splitting_in_those_filled_states_eV": 0.039, "is_clearly_below_other_sorts_of_order": false, "best_other_order_less_best_altermagnet_meV_per_magnetic_atom": 0.0}, "ground_state": {"method": "r²SCAN", "program": "dft", "energy_above_hull_meV_per_atom": 18, "magnetic_order": "antiferromagnetic"}, "notes_on_the_results": {"notes": ["In the calculated order, spins are opposed in all of the Mn1–Mn2 pairs at 3.70 Å and in none of the Mn1–Mn1 pairs at 4.02 Å. An element's sites are numbered as they come in the structure. The real crystal's pattern can be another.", "It is an altermagnet, of d-wave type. No translation or inversion takes one spin's atoms to the other's, but a twofold screw rotation does. So the two spins' bands are split, with a sign that changes across two surfaces through Γ. Of the orders that were searched, the best that isn't an altermagnet lies within 0.5 meV per Mn of it, which is too close to rank. An order that alternates from cell to cell is no altermagnet. For each of the 5 distinct ways to double the cell, the one that is most like this order was also run, with no atom moved from this order's own relaxed structure. The lowest of those, which alternates across the (001) planes, lies within 0.5 meV per Mn of it, which is too close to rank. The energy that is given for the best other order counts the lowest of the doubled cells too.", "The splittings leave out spin–orbit coupling, and are between each band and the same band of the other spin at its k-point. A mean splitting is over a mesh of 251 k-points that is skewed to keep off the planes where symmetry allows no splitting. The largest splitting found in the top 1 eV of the filled states is 0.039 eV, between −0.94 and −0.90 eV from the valence top, at a point near k = (0.02, 0.59, 0.25). Bands are paired in order of energy, which understates a splitting where they cross. Here k is in the reciprocal axes of the conventional cell.", "The remaining notes are on the crystal's structure and ground state.", "The crystal's relaxation began in space group Cc with 28 atoms in the primitive cell, and ended within 0.03 Å of the higher symmetry of space group Cmc2_1.", "The crystal lies 18 meV per atom above another structure of this formula, one built by analogy with a form of Ce₂MnO₂Se₂, in space group P-4m2.", "Without a U, the gap in r²SCAN of a compound with moments on an open d shell can be several times too narrow."]}, "run_times": {"this_property": ["r²SCAN single point with band energies (28 atoms, 80 k-points, bands at 125 k-points, spin-polarised): 4.3 min on 16 vCPUs (AMD EPYC).", "r²SCAN single point, 6 runs (spin-polarised): from 1.9 min (28 atoms, 80 k-points) to 2.4 min (56 atoms, 40 k-points) on 16 vCPUs (AMD EPYC), summing to 13 min.", "Together these used 4.5 vCPU-hours."]}}